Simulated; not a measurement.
{"series": "XPS shifts: oxygen vacancies in amorphous In–Ga–Zn oxide (In:Ga:Zn = 5:1:6)", "what_changes": "the site", "about": "These values are gathered from the members' own records, and the series may have further members that aren't given here. A pair of members is compared in the methods that have both. The methods disagree on it if two put it in opposite orders, each by more than any stated margin, and it's otherwise too close to tell if one is within that margin. Signs are counted likewise. A percentage is null where the mean size is within the margin. Agreement between methods doesn't show that they're right.", "quantities": [{"quantity": "the change from the perfect film in the mean initial-state shift of the O within 4 Å of the defect at charge +2, in eV", "methods_and_checks": ["Plane-wave PAW DFT in VASP 6.6.1, with the potentials In_d, Ga_d_GW, Zn, O and H, at 450 eV, in a periodic amorphous cell of about 72 metal atoms, made self-consistent at the one k-point (¼, ¼, ¼). Each run begins with a rough one in PBEsol, which in a charged cell gives a BRMIX warning, as it starts from neutral atoms. Every run is a single point at a structure that r²SCAN relaxed in our DFT code, in a cell that a learned potential had quenched. A defect's structure is a minimum from a search about one site. It needn't be the lowest there, nor its charge the stable one. Its O are matched to the perfect film's by the least movement, which also names any vacant site, and a distance from the defect is from the nearest of that site and its H. r²SCAN and LAK are meta-GGAs, and HSE06 is a screened hybrid. A shift is a core electron's binding energy, as XPS sees it, less its element's mean in the perfect cell. An initial-state shift has no hole, and is that of the depth of r²SCAN's 1s level, for the metals too. A shift with the hole comes from the cost in total energy of taking an electron from one atom's O 1s, In 3d, Ga 2p or Zn 2p shell and out of the cell, while the valence electrons relax, without spin, and the atoms and the other core electrons are held. That cost less the 1s level's depth is set against its mean over eight O, or two atoms of that metal, drawn at random from the perfect cell, and the difference is added to the initial-state shift. A defect's cell is aligned with the perfect one on the levels of the half of the atoms that lie furthest from the defect. The atoms described are any hydroxyl's O, the nearest metal to any H on metal and, where electrons are trapped, the nearby metal or pair of metals whose spheres gain most s electrons in r²SCAN. Beside an H, those must also match the metals that hold the electrons in our DFT code. If that leaves no O or no metal, the most changed one is added, which is that within 4 Å whose 1s level the defect moves most, up or down. In, Ga and Zn count as bonded to O within 2.65, 2.35 and 2.5 Å, and to H within 2.45, 2.2 and 2.25, and H to O within 1.3. An initial-state shift can have the wrong sign beside a defect: in our first 450 or so defects, r²SCAN's hole added 0.4 to 1.0 eV at a hydroxyl, and took 0.3 to 1.0 eV from a metal with trapped electrons, 0.2 ± 0.1 from a hydride's metal and 0.1 ± 0.2 from an O beside a vacancy. The few drawn atoms leave the zero of the shifts with a hole unsure by about 0.04 eV, or 8% of a shift of 0.5 eV. In five defects' cells, a cutoff of 600 eV or four k-points moved r²SCAN's shifts by at most 0.01 eV, or 2% of their mean size. Between gases, such shifts were within about 5% of those of PySCF with all electrons, though each metal had only two or three gases. No larger cell was tried, and no second code has repeated a film. Against hydroxyls' measured O 1s shifts in eight crystalline hydroxides and oxyhydroxides, r²SCAN's were 14% (0.16 eV) off on average, mostly too small, which passes our bar of 25%. LAK's and HSE06's were 12% off. In amorphous InGaZnO₄, ZnGa₂O₄ and ZnAl₂O₄, seven separations of O 1s from a metal's line, less the same in that metal's own oxide, were 92% (0.23 eV) off in r²SCAN, which misses that bar, though the sources themselves scatter by 0.1 to 0.3 eV. The shifts of metal–metal bonds in GaSe and InSe had the right sign and were 33% too small, but are too few for a test. No shift at a vacancy or a hydride was checked."], "members": [{"member": "cell 1, site 103", "note": "Its form leaves a lasting rearrangement of the film."}, {"member": "cell 1, site 137"}, {"member": "cell 1, site 138", "note": "Its form leaves a lasting rearrangement of the film.", "r²SCAN": 0.25}, {"member": "cell 1, site 149", "r²SCAN": 0.27}, {"member": "cell 2, site 109", "note": "Its form relaxes to another structure in HSE06."}, {"member": "cell 2, site 112", "r²SCAN": -0.05}, {"member": "cell 2, site 133", "r²SCAN": 0.27}, {"member": "cell 2, site 145", "note": "Its form leaves a lasting rearrangement of the film.", "r²SCAN": 0.17}, {"member": "cell 3, site 131"}, {"member": "cell 3, site 73"}, {"member": "cell 3, site 79", "note": "Its form leaves a lasting rearrangement of the film.", "r²SCAN": 0.16}, {"member": "cell 3, site 97", "note": "Its form leaves a lasting rearrangement of the film.", "r²SCAN": 0.15}, {"member": "cell 4, site 100", "r²SCAN": 0.05}, {"member": "cell 4, site 115", "r²SCAN": 0.4}, {"member": "cell 4, site 151", "note": "Its form leaves a lasting rearrangement of the film."}, {"member": "cell 4, site 81", "note": "Its form lies over another that a wider search found at its site.", "r²SCAN": 0.27}, {"member": "cell 5, site 123"}, {"member": "cell 5, site 148"}, {"member": "cell 5, site 156", "r²SCAN": 0.17}, {"member": "cell 5, site 76", "r²SCAN": 0.02}, {"member": "cell 6, site 120"}, {"member": "cell 6, site 130", "note": "Its form leaves a lasting rearrangement of the film.", "r²SCAN": 0.03}, {"member": "cell 6, site 133", "note": "Its form lies over another that a wider search found at its site."}, {"member": "cell 6, site 82", "note": "Its form leaves a lasting rearrangement of the film."}, {"member": "cell 7, site 100", "r²SCAN": 0.29}, {"member": "cell 7, site 101", "note": "Its form leaves a lasting rearrangement of the film."}, {"member": "cell 7, site 121"}, {"member": "cell 7, site 139", "r²SCAN": 0.03}]}, {"quantity": "the change from the perfect film in the number of the cell's O with an initial-state shift of over +0.8 eV at charge +2", "methods_and_checks": ["Plane-wave PAW DFT in VASP 6.6.1, with the potentials In_d, Ga_d_GW, Zn, O and H, at 450 eV, in a periodic amorphous cell of about 72 metal atoms, made self-consistent at the one k-point (¼, ¼, ¼). Each run begins with a rough one in PBEsol, which in a charged cell gives a BRMIX warning, as it starts from neutral atoms. Every run is a single point at a structure that r²SCAN relaxed in our DFT code, in a cell that a learned potential had quenched. A defect's structure is a minimum from a search about one site. It needn't be the lowest there, nor its charge the stable one. Its O are matched to the perfect film's by the least movement, which also names any vacant site, and a distance from the defect is from the nearest of that site and its H. r²SCAN and LAK are meta-GGAs, and HSE06 is a screened hybrid. A shift is a core electron's binding energy, as XPS sees it, less its element's mean in the perfect cell. An initial-state shift has no hole, and is that of the depth of r²SCAN's 1s level, for the metals too. A shift with the hole comes from the cost in total energy of taking an electron from one atom's O 1s, In 3d, Ga 2p or Zn 2p shell and out of the cell, while the valence electrons relax, without spin, and the atoms and the other core electrons are held. That cost less the 1s level's depth is set against its mean over eight O, or two atoms of that metal, drawn at random from the perfect cell, and the difference is added to the initial-state shift. A defect's cell is aligned with the perfect one on the levels of the half of the atoms that lie furthest from the defect. The atoms described are any hydroxyl's O, the nearest metal to any H on metal and, where electrons are trapped, the nearby metal or pair of metals whose spheres gain most s electrons in r²SCAN. Beside an H, those must also match the metals that hold the electrons in our DFT code. If that leaves no O or no metal, the most changed one is added, which is that within 4 Å whose 1s level the defect moves most, up or down. In, Ga and Zn count as bonded to O within 2.65, 2.35 and 2.5 Å, and to H within 2.45, 2.2 and 2.25, and H to O within 1.3. An initial-state shift can have the wrong sign beside a defect: in our first 450 or so defects, r²SCAN's hole added 0.4 to 1.0 eV at a hydroxyl, and took 0.3 to 1.0 eV from a metal with trapped electrons, 0.2 ± 0.1 from a hydride's metal and 0.1 ± 0.2 from an O beside a vacancy. The few drawn atoms leave the zero of the shifts with a hole unsure by about 0.04 eV, or 8% of a shift of 0.5 eV. In five defects' cells, a cutoff of 600 eV or four k-points moved r²SCAN's shifts by at most 0.01 eV, or 2% of their mean size. Between gases, such shifts were within about 5% of those of PySCF with all electrons, though each metal had only two or three gases. No larger cell was tried, and no second code has repeated a film. Against hydroxyls' measured O 1s shifts in eight crystalline hydroxides and oxyhydroxides, r²SCAN's were 14% (0.16 eV) off on average, mostly too small, which passes our bar of 25%. LAK's and HSE06's were 12% off. In amorphous InGaZnO₄, ZnGa₂O₄ and ZnAl₂O₄, seven separations of O 1s from a metal's line, less the same in that metal's own oxide, were 92% (0.23 eV) off in r²SCAN, which misses that bar, though the sources themselves scatter by 0.1 to 0.3 eV. The shifts of metal–metal bonds in GaSe and InSe had the right sign and were 33% too small, but are too few for a test. No shift at a vacancy or a hydride was checked."], "members": [{"member": "cell 1, site 103", "note": "Its form leaves a lasting rearrangement of the film.", "r²SCAN": 1.0}, {"member": "cell 1, site 137", "r²SCAN": 2.0}, {"member": "cell 1, site 138", "note": "Its form leaves a lasting rearrangement of the film.", "r²SCAN": 1.0}, {"member": "cell 1, site 149", "r²SCAN": 0.0}, {"member": "cell 2, site 109", "note": "Its form relaxes to another structure in HSE06.", "r²SCAN": 0.0}, {"member": "cell 2, site 112", "r²SCAN": 0.0}, {"member": "cell 2, site 133", "r²SCAN": 1.0}, {"member": "cell 2, site 145", "note": "Its form leaves a lasting rearrangement of the film.", "r²SCAN": 1.0}, {"member": "cell 3, site 131", "r²SCAN": 1.0}, {"member": "cell 3, site 73", "r²SCAN": 0.0}, {"member": "cell 3, site 79", "note": "Its form leaves a lasting rearrangement of the film.", "r²SCAN": 1.0}, {"member": "cell 3, site 97", "note": "Its form leaves a lasting rearrangement of the film.", "r²SCAN": 0.0}, {"member": "cell 4, site 100", "r²SCAN": 1.0}, {"member": "cell 4, site 115", "r²SCAN": 1.0}, {"member": "cell 4, site 151", "note": "Its form leaves a lasting rearrangement of the film.", "r²SCAN": -1.0}, {"member": "cell 4, site 81", "note": "Its form lies over another that a wider search found at its site.", "r²SCAN": 1.0}, {"member": "cell 5, site 123", "r²SCAN": 0.0}, {"member": "cell 5, site 148", "r²SCAN": -1.0}, {"member": "cell 5, site 156", "r²SCAN": 0.0}, {"member": "cell 5, site 76", "r²SCAN": -2.0}, {"member": "cell 6, site 120", "r²SCAN": 1.0}, {"member": "cell 6, site 130", "note": "Its form leaves a lasting rearrangement of the film.", "r²SCAN": 0.0}, {"member": "cell 6, site 133", "note": "Its form lies over another that a wider search found at its site.", "r²SCAN": 0.0}, {"member": "cell 6, site 82", "note": "Its form leaves a lasting rearrangement of the film.", "r²SCAN": 1.0}, {"member": "cell 7, site 100", "r²SCAN": 0.0}, {"member": "cell 7, site 101", "note": "Its form leaves a lasting rearrangement of the film.", "r²SCAN": 2.0}, {"member": "cell 7, site 121", "r²SCAN": 0.0}, {"member": "cell 7, site 139", "r²SCAN": 3.0}]}, {"quantity": "the O 1s shift of the most changed O within 4 Å at charge +2, with the hole, in eV", "methods_and_checks": ["Plane-wave PAW DFT in VASP 6.6.1, with the potentials In_d, Ga_d_GW, Zn, O and H, at 450 eV, in a periodic amorphous cell of about 72 metal atoms, made self-consistent at the one k-point (¼, ¼, ¼). Each run begins with a rough one in PBEsol, which in a charged cell gives a BRMIX warning, as it starts from neutral atoms. Every run is a single point at a structure that r²SCAN relaxed in our DFT code, in a cell that a learned potential had quenched. A defect's structure is a minimum from a search about one site. It needn't be the lowest there, nor its charge the stable one. Its O are matched to the perfect film's by the least movement, which also names any vacant site, and a distance from the defect is from the nearest of that site and its H. r²SCAN and LAK are meta-GGAs, and HSE06 is a screened hybrid. A shift is a core electron's binding energy, as XPS sees it, less its element's mean in the perfect cell. An initial-state shift has no hole, and is that of the depth of r²SCAN's 1s level, for the metals too. A shift with the hole comes from the cost in total energy of taking an electron from one atom's O 1s, In 3d, Ga 2p or Zn 2p shell and out of the cell, while the valence electrons relax, without spin, and the atoms and the other core electrons are held. That cost less the 1s level's depth is set against its mean over eight O, or two atoms of that metal, drawn at random from the perfect cell, and the difference is added to the initial-state shift. A defect's cell is aligned with the perfect one on the levels of the half of the atoms that lie furthest from the defect. The atoms described are any hydroxyl's O, the nearest metal to any H on metal and, where electrons are trapped, the nearby metal or pair of metals whose spheres gain most s electrons in r²SCAN. Beside an H, those must also match the metals that hold the electrons in our DFT code. If that leaves no O or no metal, the most changed one is added, which is that within 4 Å whose 1s level the defect moves most, up or down. In, Ga and Zn count as bonded to O within 2.65, 2.35 and 2.5 Å, and to H within 2.45, 2.2 and 2.25, and H to O within 1.3. An initial-state shift can have the wrong sign beside a defect: in our first 450 or so defects, r²SCAN's hole added 0.4 to 1.0 eV at a hydroxyl, and took 0.3 to 1.0 eV from a metal with trapped electrons, 0.2 ± 0.1 from a hydride's metal and 0.1 ± 0.2 from an O beside a vacancy. The few drawn atoms leave the zero of the shifts with a hole unsure by about 0.04 eV, or 8% of a shift of 0.5 eV. In five defects' cells, a cutoff of 600 eV or four k-points moved r²SCAN's shifts by at most 0.01 eV, or 2% of their mean size. Between gases, such shifts were within about 5% of those of PySCF with all electrons, though each metal had only two or three gases. No larger cell was tried, and no second code has repeated a film. Against hydroxyls' measured O 1s shifts in eight crystalline hydroxides and oxyhydroxides, r²SCAN's were 14% (0.16 eV) off on average, mostly too small, which passes our bar of 25%. LAK's and HSE06's were 12% off. In amorphous InGaZnO₄, ZnGa₂O₄ and ZnAl₂O₄, seven separations of O 1s from a metal's line, less the same in that metal's own oxide, were 92% (0.23 eV) off in r²SCAN, which misses that bar, though the sources themselves scatter by 0.1 to 0.3 eV. The shifts of metal–metal bonds in GaSe and InSe had the right sign and were 33% too small, but are too few for a test. No shift at a vacancy or a hydride was checked."], "members": [{"member": "cell 1, site 103, O 117 (InGaZn)", "note": "Its form leaves a lasting rearrangement of the film.", "r²SCAN": 0.47, "HSE06": 0.5}, {"member": "cell 1, site 137, O 117 (In2Zn2)", "r²SCAN": 0.26, "HSE06": 0.3}, {"note": "Its form leaves a lasting rearrangement of the film.", "r²SCAN": 0.37, "LAK": 0.4}, {"member": "cell 1, site 149, O 82 (InZn3)", "r²SCAN": 0.36, "LAK": 0.37, "HSE06": 0.39}, {"note": "Its form relaxes to another structure in HSE06.", "r²SCAN": 0.73, "LAK": 0.73, "HSE06": 0.78}, {"r²SCAN": -0.91, "LAK": -0.91, "HSE06": -0.91}, {"r²SCAN": 0.55, "LAK": 0.55, "HSE06": 0.56}, {"note": "Its form leaves a lasting rearrangement of the film.", "r²SCAN": -0.05, "LAK": -0.02, "HSE06": -0.06}, {"LAK": 0.5}, {"r²SCAN": -0.1, "LAK": -0.06, "HSE06": -0.04}, {"member": "cell 3, site 79, O 89 (InZn2)", "note": "Its form leaves a lasting rearrangement of the film.", "r²SCAN": 0.08, "LAK": 0.12, "HSE06": 0.1}, {"member": "cell 3, site 97, O 80 (In2Zn)", "note": "Its form leaves a lasting rearrangement of the film.", "r²SCAN": 0.2, "HSE06": 0.26}, {"r²SCAN": 1.28, "LAK": 1.35, "HSE06": 1.37}, {"member": "cell 4, site 151, O 108 (In2Zn)", "note": "Its form leaves a lasting rearrangement of the film.", "r²SCAN": -0.08, "LAK": -0.06, "HSE06": -0.06}, {"member": "cell 4, site 81, O 120 (InZn3)", "note": "Its form lies over another that a wider search found at its site.", "LAK": 0.71, "HSE06": 0.74}, {"member": "cell 5, site 123, O 119 (In2Zn)", "r²SCAN": 0.27, "LAK": 0.29, "HSE06": 0.29}, {"r²SCAN": 1.24, "LAK": 1.26, "HSE06": 1.28}, {"LAK": 0.58}, {"member": "cell 5, site 76, O 94 (InGaZn2)", "r²SCAN": 0.16, "HSE06": 0.17}, {"member": "cell 6, site 120, O 96 (Zn4)", "r²SCAN": 0.82, "LAK": 0.82, "HSE06": 0.83}, {"member": "cell 6, site 130, O 78 (InZn3)", "note": "Its form leaves a lasting rearrangement of the film.", "r²SCAN": 0.51, "LAK": 0.51}, {"note": "Its form lies over another that a wider search found at its site."}, {"note": "Its form leaves a lasting rearrangement of the film.", "r²SCAN": 0.88, "LAK": 0.87, "HSE06": 0.9}, {"r²SCAN": 0.56, "LAK": 0.58, "HSE06": 0.6}, {"member": "cell 7, site 101, O 152 (InZn3)", "note": "Its form leaves a lasting rearrangement of the film.", "r²SCAN": 0.91, "LAK": 0.91, "HSE06": 0.94}, {"member": "cell 7, site 121, O 113 (In2Ga)", "r²SCAN": 0.58, "HSE06": 0.65}]}, {"quantity": "the Zn 2p shift of the most changed metal within 4 Å at charge +2, with the hole, in eV", "methods_and_checks": ["Plane-wave PAW DFT in VASP 6.6.1, with the potentials In_d, Ga_d_GW, Zn, O and H, at 450 eV, in a periodic amorphous cell of about 72 metal atoms, made self-consistent at the one k-point (¼, ¼, ¼). Each run begins with a rough one in PBEsol, which in a charged cell gives a BRMIX warning, as it starts from neutral atoms. Every run is a single point at a structure that r²SCAN relaxed in our DFT code, in a cell that a learned potential had quenched. A defect's structure is a minimum from a search about one site. It needn't be the lowest there, nor its charge the stable one. Its O are matched to the perfect film's by the least movement, which also names any vacant site, and a distance from the defect is from the nearest of that site and its H. r²SCAN and LAK are meta-GGAs, and HSE06 is a screened hybrid. A shift is a core electron's binding energy, as XPS sees it, less its element's mean in the perfect cell. An initial-state shift has no hole, and is that of the depth of r²SCAN's 1s level, for the metals too. A shift with the hole comes from the cost in total energy of taking an electron from one atom's O 1s, In 3d, Ga 2p or Zn 2p shell and out of the cell, while the valence electrons relax, without spin, and the atoms and the other core electrons are held. That cost less the 1s level's depth is set against its mean over eight O, or two atoms of that metal, drawn at random from the perfect cell, and the difference is added to the initial-state shift. A defect's cell is aligned with the perfect one on the levels of the half of the atoms that lie furthest from the defect. The atoms described are any hydroxyl's O, the nearest metal to any H on metal and, where electrons are trapped, the nearby metal or pair of metals whose spheres gain most s electrons in r²SCAN. Beside an H, those must also match the metals that hold the electrons in our DFT code. If that leaves no O or no metal, the most changed one is added, which is that within 4 Å whose 1s level the defect moves most, up or down. In, Ga and Zn count as bonded to O within 2.65, 2.35 and 2.5 Å, and to H within 2.45, 2.2 and 2.25, and H to O within 1.3. An initial-state shift can have the wrong sign beside a defect: in our first 450 or so defects, r²SCAN's hole added 0.4 to 1.0 eV at a hydroxyl, and took 0.3 to 1.0 eV from a metal with trapped electrons, 0.2 ± 0.1 from a hydride's metal and 0.1 ± 0.2 from an O beside a vacancy. The few drawn atoms leave the zero of the shifts with a hole unsure by about 0.04 eV, or 8% of a shift of 0.5 eV. In five defects' cells, a cutoff of 600 eV or four k-points moved r²SCAN's shifts by at most 0.01 eV, or 2% of their mean size. Between gases, such shifts were within about 5% of those of PySCF with all electrons, though each metal had only two or three gases. No larger cell was tried, and no second code has repeated a film. Against hydroxyls' measured O 1s shifts in eight crystalline hydroxides and oxyhydroxides, r²SCAN's were 14% (0.16 eV) off on average, mostly too small, which passes our bar of 25%. LAK's and HSE06's were 12% off. In amorphous InGaZnO₄, ZnGa₂O₄ and ZnAl₂O₄, seven separations of O 1s from a metal's line, less the same in that metal's own oxide, were 92% (0.23 eV) off in r²SCAN, which misses that bar, though the sources themselves scatter by 0.1 to 0.3 eV. The shifts of metal–metal bonds in GaSe and InSe had the right sign and were 33% too small, but are too few for a test. No shift at a vacancy or a hydride was checked."], "members": [{"member": "cell 1, site 103, Zn 41 (4 O)", "note": "Its form leaves a lasting rearrangement of the film.", "r²SCAN": 0.27, "LAK": 0.29}, {"member": "cell 1, site 137, Zn 70 (4 O)", "r²SCAN": 0.65, "HSE06": 0.71}, {"r²SCAN": 0.05, "LAK": 0.05, "HSE06": 0.02}, {"r²SCAN": 0.42, "LAK": 0.45, "HSE06": 0.42}, {"member": "cell 3, site 73, Zn 52 (4 O)"}, {"member": "cell 3, site 97, Zn 55 (4 O)", "note": "Its form leaves a lasting rearrangement of the film.", "r²SCAN": 0.57, "LAK": 0.6}, {"member": "cell 4, site 81, Zn 62 (3 O)", "note": "Its form lies over another that a wider search found at its site.", "r²SCAN": 0.9, "LAK": 0.91, "HSE06": 0.96}, {"member": "cell 5, site 156, Zn 45 (3 O)", "LAK": 0.59, "HSE06": 0.71}, {"member": "cell 5, site 76, Zn 54 (3 O)", "r²SCAN": 0.96, "LAK": 0.98, "HSE06": 1.04}, {"member": "cell 6, site 120, Zn 37 (3 O)", "r²SCAN": 0.87, "LAK": 0.87, "HSE06": 0.94}, {"member": "cell 6, site 130, Zn 68 (4 O)", "note": "Its form leaves a lasting rearrangement of the film.", "r²SCAN": 0.45, "LAK": 0.47}, {"member": "cell 6, site 82, Zn 40 (3 O)", "note": "Its form leaves a lasting rearrangement of the film.", "r²SCAN": 0.94, "LAK": 0.94, "HSE06": 1.01}]}, {"quantity": "the change from the perfect film in the mean initial-state shift of the O within 4 Å of the defect at charge 0, in eV", "methods_and_checks": ["Plane-wave PAW DFT in VASP 6.6.1, with the potentials In_d, Ga_d_GW, Zn, O and H, at 450 eV, in a periodic amorphous cell of about 72 metal atoms, made self-consistent at the one k-point (¼, ¼, ¼). Each run begins with a rough one in PBEsol, which in a charged cell gives a BRMIX warning, as it starts from neutral atoms. Every run is a single point at a structure that r²SCAN relaxed in our DFT code, in a cell that a learned potential had quenched. A defect's structure is a minimum from a search about one site. It needn't be the lowest there, nor its charge the stable one. Its O are matched to the perfect film's by the least movement, which also names any vacant site, and a distance from the defect is from the nearest of that site and its H. r²SCAN and LAK are meta-GGAs, and HSE06 is a screened hybrid. A shift is a core electron's binding energy, as XPS sees it, less its element's mean in the perfect cell. An initial-state shift has no hole, and is that of the depth of r²SCAN's 1s level, for the metals too. A shift with the hole comes from the cost in total energy of taking an electron from one atom's O 1s, In 3d, Ga 2p or Zn 2p shell and out of the cell, while the valence electrons relax, without spin, and the atoms and the other core electrons are held. That cost less the 1s level's depth is set against its mean over eight O, or two atoms of that metal, drawn at random from the perfect cell, and the difference is added to the initial-state shift. A defect's cell is aligned with the perfect one on the levels of the half of the atoms that lie furthest from the defect. The atoms described are any hydroxyl's O, the nearest metal to any H on metal and, where electrons are trapped, the nearby metal or pair of metals whose spheres gain most s electrons in r²SCAN. Beside an H, those must also match the metals that hold the electrons in our DFT code. If that leaves no O or no metal, the most changed one is added, which is that within 4 Å whose 1s level the defect moves most, up or down. In, Ga and Zn count as bonded to O within 2.65, 2.35 and 2.5 Å, and to H within 2.45, 2.2 and 2.25, and H to O within 1.3. An initial-state shift can have the wrong sign beside a defect: in our first 450 or so defects, r²SCAN's hole added 0.4 to 1.0 eV at a hydroxyl, and took 0.3 to 1.0 eV from a metal with trapped electrons, 0.2 ± 0.1 from a hydride's metal and 0.1 ± 0.2 from an O beside a vacancy. The few drawn atoms leave the zero of the shifts with a hole unsure by about 0.04 eV, or 8% of a shift of 0.5 eV. In five defects' cells, a cutoff of 600 eV or four k-points moved r²SCAN's shifts by at most 0.01 eV, or 2% of their mean size. Between gases, such shifts were within about 5% of those of PySCF with all electrons, though each metal had only two or three gases. No larger cell was tried, and no second code has repeated a film. Against hydroxyls' measured O 1s shifts in eight crystalline hydroxides and oxyhydroxides, r²SCAN's were 14% (0.16 eV) off on average, mostly too small, which passes our bar of 25%. LAK's and HSE06's were 12% off. In amorphous InGaZnO₄, ZnGa₂O₄ and ZnAl₂O₄, seven separations of O 1s from a metal's line, less the same in that metal's own oxide, were 92% (0.23 eV) off in r²SCAN, which misses that bar, though the sources themselves scatter by 0.1 to 0.3 eV. The shifts of metal–metal bonds in GaSe and InSe had the right sign and were 33% too small, but are too few for a test. No shift at a vacancy or a hydride was checked."], "members": [{"member": "cell 1, site 137", "note": "Its form is shallow in r²SCAN, and may ionise in a larger cell.", "r²SCAN": 0.09}, {"member": "cell 1, site 138"}, {"member": "cell 1, site 149", "note": "Its form is shallow in r²SCAN, and may ionise in a larger cell.", "r²SCAN": 0.3}, {"member": "cell 2, site 109"}, {"member": "cell 2, site 112", "r²SCAN": 0.03}, {"member": "cell 2, site 133", "r²SCAN": -0.01}, {"member": "cell 2, site 145", "note": "Its form leaves a lasting rearrangement of the film.", "r²SCAN": -0.04}, {"member": "cell 3, site 131", "r²SCAN": 0.07}, {"member": "cell 3, site 73", "note": "Its form is shallow in r²SCAN, and may ionise in a larger cell."}, {"member": "cell 3, site 79"}, {"member": "cell 3, site 97"}, {"member": "cell 4, site 100", "r²SCAN": -0.01}, {"member": "cell 4, site 115", "r²SCAN": 0.03}, {"member": "cell 4, site 151", "note": "Its form leaves a lasting rearrangement of the film."}, {"member": "cell 4, site 81", "r²SCAN": 0.09}, {"member": "cell 5, site 148", "r²SCAN": 0.05}, {"member": "cell 5, site 156", "r²SCAN": -0.02}, {"member": "cell 5, site 76", "r²SCAN": -0.09}, {"member": "cell 6, site 120", "r²SCAN": 0.05}, {"member": "cell 6, site 130", "note": "Its form leaves a lasting rearrangement of the film.", "r²SCAN": 0.03}, {"member": "cell 6, site 133", "note": "Its form leaves a lasting rearrangement of the film.", "r²SCAN": 0.09}, {"member": "cell 6, site 82", "r²SCAN": 0.05}, {"member": "cell 7, site 100", "r²SCAN": 0.03}, {"member": "cell 7, site 101", "r²SCAN": -0.01}, {"member": "cell 7, site 121", "note": "Its form is shallow in r²SCAN, and may ionise in a larger cell.", "r²SCAN": -0.06}, {"member": "cell 7, site 139", "r²SCAN": 0.01}]}, {"quantity": "the change from the perfect film in the number of the cell's O with an initial-state shift of over +0.8 eV at charge 0", "methods_and_checks": ["Plane-wave PAW DFT in VASP 6.6.1, with the potentials In_d, Ga_d_GW, Zn, O and H, at 450 eV, in a periodic amorphous cell of about 72 metal atoms, made self-consistent at the one k-point (¼, ¼, ¼). Each run begins with a rough one in PBEsol, which in a charged cell gives a BRMIX warning, as it starts from neutral atoms. Every run is a single point at a structure that r²SCAN relaxed in our DFT code, in a cell that a learned potential had quenched. A defect's structure is a minimum from a search about one site. It needn't be the lowest there, nor its charge the stable one. Its O are matched to the perfect film's by the least movement, which also names any vacant site, and a distance from the defect is from the nearest of that site and its H. r²SCAN and LAK are meta-GGAs, and HSE06 is a screened hybrid. A shift is a core electron's binding energy, as XPS sees it, less its element's mean in the perfect cell. An initial-state shift has no hole, and is that of the depth of r²SCAN's 1s level, for the metals too. A shift with the hole comes from the cost in total energy of taking an electron from one atom's O 1s, In 3d, Ga 2p or Zn 2p shell and out of the cell, while the valence electrons relax, without spin, and the atoms and the other core electrons are held. That cost less the 1s level's depth is set against its mean over eight O, or two atoms of that metal, drawn at random from the perfect cell, and the difference is added to the initial-state shift. A defect's cell is aligned with the perfect one on the levels of the half of the atoms that lie furthest from the defect. The atoms described are any hydroxyl's O, the nearest metal to any H on metal and, where electrons are trapped, the nearby metal or pair of metals whose spheres gain most s electrons in r²SCAN. Beside an H, those must also match the metals that hold the electrons in our DFT code. If that leaves no O or no metal, the most changed one is added, which is that within 4 Å whose 1s level the defect moves most, up or down. In, Ga and Zn count as bonded to O within 2.65, 2.35 and 2.5 Å, and to H within 2.45, 2.2 and 2.25, and H to O within 1.3. An initial-state shift can have the wrong sign beside a defect: in our first 450 or so defects, r²SCAN's hole added 0.4 to 1.0 eV at a hydroxyl, and took 0.3 to 1.0 eV from a metal with trapped electrons, 0.2 ± 0.1 from a hydride's metal and 0.1 ± 0.2 from an O beside a vacancy. The few drawn atoms leave the zero of the shifts with a hole unsure by about 0.04 eV, or 8% of a shift of 0.5 eV. In five defects' cells, a cutoff of 600 eV or four k-points moved r²SCAN's shifts by at most 0.01 eV, or 2% of their mean size. Between gases, such shifts were within about 5% of those of PySCF with all electrons, though each metal had only two or three gases. No larger cell was tried, and no second code has repeated a film. Against hydroxyls' measured O 1s shifts in eight crystalline hydroxides and oxyhydroxides, r²SCAN's were 14% (0.16 eV) off on average, mostly too small, which passes our bar of 25%. LAK's and HSE06's were 12% off. In amorphous InGaZnO₄, ZnGa₂O₄ and ZnAl₂O₄, seven separations of O 1s from a metal's line, less the same in that metal's own oxide, were 92% (0.23 eV) off in r²SCAN, which misses that bar, though the sources themselves scatter by 0.1 to 0.3 eV. The shifts of metal–metal bonds in GaSe and InSe had the right sign and were 33% too small, but are too few for a test. No shift at a vacancy or a hydride was checked."], "members": [{"member": "cell 1, site 137", "note": "Its form is shallow in r²SCAN, and may ionise in a larger cell.", "r²SCAN": 0.0}, {"member": "cell 1, site 138", "r²SCAN": 0.0}, {"member": "cell 1, site 149", "note": "Its form is shallow in r²SCAN, and may ionise in a larger cell.", "r²SCAN": 0.0}, {"member": "cell 2, site 109", "r²SCAN": 0.0}, {"member": "cell 2, site 112", "r²SCAN": 0.0}, {"member": "cell 2, site 133", "r²SCAN": 1.0}, {"member": "cell 2, site 145", "note": "Its form leaves a lasting rearrangement of the film.", "r²SCAN": 0.0}, {"member": "cell 3, site 131", "r²SCAN": 0.0}, {"member": "cell 3, site 73", "note": "Its form is shallow in r²SCAN, and may ionise in a larger cell.", "r²SCAN": 0.0}, {"member": "cell 3, site 79", "r²SCAN": 0.0}, {"member": "cell 3, site 97", "r²SCAN": 1.0}, {"member": "cell 4, site 100", "r²SCAN": 0.0}, {"member": "cell 4, site 115", "r²SCAN": 0.0}, {"member": "cell 4, site 151", "note": "Its form leaves a lasting rearrangement of the film.", "r²SCAN": -1.0}, {"member": "cell 4, site 81", "r²SCAN": 0.0}, {"member": "cell 5, site 148", "r²SCAN": 0.0}, {"member": "cell 5, site 156", "r²SCAN": 0.0}, {"member": "cell 5, site 76", "r²SCAN": 1.0}, {"member": "cell 6, site 120", "r²SCAN": -1.0}, {"member": "cell 6, site 130", "note": "Its form leaves a lasting rearrangement of the film.", "r²SCAN": 0.0}, {"member": "cell 6, site 133", "note": "Its form leaves a lasting rearrangement of the film.", "r²SCAN": 0.0}, {"member": "cell 6, site 82", "r²SCAN": 0.0}, {"member": "cell 7, site 100", "r²SCAN": 0.0}, {"member": "cell 7, site 101", "r²SCAN": 0.0}, {"member": "cell 7, site 121", "note": "Its form is shallow in r²SCAN, and may ionise in a larger cell.", "r²SCAN": 0.0}, {"member": "cell 7, site 139", "r²SCAN": 1.0}]}, {"quantity": "the In 3d shift of a metal with a share of the trapped electrons at charge 0, with the hole, in eV", "methods_and_checks": ["Plane-wave PAW DFT in VASP 6.6.1, with the potentials In_d, Ga_d_GW, Zn, O and H, at 450 eV, in a periodic amorphous cell of about 72 metal atoms, made self-consistent at the one k-point (¼, ¼, ¼). Each run begins with a rough one in PBEsol, which in a charged cell gives a BRMIX warning, as it starts from neutral atoms. Every run is a single point at a structure that r²SCAN relaxed in our DFT code, in a cell that a learned potential had quenched. A defect's structure is a minimum from a search about one site. It needn't be the lowest there, nor its charge the stable one. Its O are matched to the perfect film's by the least movement, which also names any vacant site, and a distance from the defect is from the nearest of that site and its H. r²SCAN and LAK are meta-GGAs, and HSE06 is a screened hybrid. A shift is a core electron's binding energy, as XPS sees it, less its element's mean in the perfect cell. An initial-state shift has no hole, and is that of the depth of r²SCAN's 1s level, for the metals too. A shift with the hole comes from the cost in total energy of taking an electron from one atom's O 1s, In 3d, Ga 2p or Zn 2p shell and out of the cell, while the valence electrons relax, without spin, and the atoms and the other core electrons are held. That cost less the 1s level's depth is set against its mean over eight O, or two atoms of that metal, drawn at random from the perfect cell, and the difference is added to the initial-state shift. A defect's cell is aligned with the perfect one on the levels of the half of the atoms that lie furthest from the defect. The atoms described are any hydroxyl's O, the nearest metal to any H on metal and, where electrons are trapped, the nearby metal or pair of metals whose spheres gain most s electrons in r²SCAN. Beside an H, those must also match the metals that hold the electrons in our DFT code. If that leaves no O or no metal, the most changed one is added, which is that within 4 Å whose 1s level the defect moves most, up or down. In, Ga and Zn count as bonded to O within 2.65, 2.35 and 2.5 Å, and to H within 2.45, 2.2 and 2.25, and H to O within 1.3. An initial-state shift can have the wrong sign beside a defect: in our first 450 or so defects, r²SCAN's hole added 0.4 to 1.0 eV at a hydroxyl, and took 0.3 to 1.0 eV from a metal with trapped electrons, 0.2 ± 0.1 from a hydride's metal and 0.1 ± 0.2 from an O beside a vacancy. The few drawn atoms leave the zero of the shifts with a hole unsure by about 0.04 eV, or 8% of a shift of 0.5 eV. In five defects' cells, a cutoff of 600 eV or four k-points moved r²SCAN's shifts by at most 0.01 eV, or 2% of their mean size. Between gases, such shifts were within about 5% of those of PySCF with all electrons, though each metal had only two or three gases. No larger cell was tried, and no second code has repeated a film. Against hydroxyls' measured O 1s shifts in eight crystalline hydroxides and oxyhydroxides, r²SCAN's were 14% (0.16 eV) off on average, mostly too small, which passes our bar of 25%. LAK's and HSE06's were 12% off. In amorphous InGaZnO₄, ZnGa₂O₄ and ZnAl₂O₄, seven separations of O 1s from a metal's line, less the same in that metal's own oxide, were 92% (0.23 eV) off in r²SCAN, which misses that bar, though the sources themselves scatter by 0.1 to 0.3 eV. The shifts of metal–metal bonds in GaSe and InSe had the right sign and were 33% too small, but are too few for a test. No shift at a vacancy or a hydride was checked."], "members": [{"member": "cell 1, site 137, In 18 (4 O)", "note": "Its form is shallow in r²SCAN, and may ionise in a larger cell.", "r²SCAN": -0.51, "LAK": -0.54}, {"member": "cell 1, site 149, In 25 (4 O)", "note": "Its form is shallow in r²SCAN, and may ionise in a larger cell.", "LAK": -0.74, "HSE06": -0.91}, {"r²SCAN": -0.25, "LAK": -0.27}, {"r²SCAN": -0.26, "HSE06": -0.29}, {"LAK": 0.08, "HSE06": 0.09}, {"r²SCAN": -0.03, "LAK": -0.05, "HSE06": -0.03}, {"note": "Its form leaves a lasting rearrangement of the film.", "HSE06": -0.41}, {"r²SCAN": -0.03, "LAK": 0.01, "HSE06": -0.06}, {"member": "cell 3, site 79, In 8 (3 O)", "r²SCAN": -0.42, "LAK": -0.44}, {"member": "cell 3, site 97, In 15 (3 O)"}, {"r²SCAN": -0.73, "LAK": -0.78, "HSE06": -0.81}, {"member": "cell 4, site 151, In 29 (3 O)", "note": "Its form leaves a lasting rearrangement of the film.", "r²SCAN": -0.52, "LAK": -0.58, "HSE06": -0.55}, {"member": "cell 4, site 81, In 1 (3 O)", "LAK": -0.23}, {"r²SCAN": -0.76, "LAK": -0.79, "HSE06": -0.8}, {"LAK": 0.08}, {"member": "cell 6, site 120, In 4 (4 O)", "r²SCAN": -0.39, "HSE06": -0.44}, {"member": "cell 6, site 130, In 15 (3 O)", "note": "Its form leaves a lasting rearrangement of the film.", "r²SCAN": -0.1}, {"note": "Its form leaves a lasting rearrangement of the film.", "r²SCAN": -0.21}, {"note": "Its form leaves a lasting rearrangement of the film.", "LAK": -0.12, "HSE06": -0.15}, {"member": "cell 6, site 82, In 26 (3 O)", "r²SCAN": -0.07, "LAK": -0.07, "HSE06": -0.06}, {"r²SCAN": -0.54, "LAK": -0.59}, {"member": "cell 7, site 101, In 19 (5 O)", "LAK": -0.15, "HSE06": -0.16}, {"member": "cell 7, site 101, In 27 (3 O)", "r²SCAN": -0.63, "HSE06": -0.7}, {"member": "cell 7, site 121, In 9 (3 O)", "note": "Its form is shallow in r²SCAN, and may ionise in a larger cell.", "r²SCAN": -0.5, "HSE06": -0.59}]}, {"quantity": "the O 1s shift of the most changed O within 4 Å at charge 0, with the hole, in eV", "methods_and_checks": ["Plane-wave PAW DFT in VASP 6.6.1, with the potentials In_d, Ga_d_GW, Zn, O and H, at 450 eV, in a periodic amorphous cell of about 72 metal atoms, made self-consistent at the one k-point (¼, ¼, ¼). Each run begins with a rough one in PBEsol, which in a charged cell gives a BRMIX warning, as it starts from neutral atoms. Every run is a single point at a structure that r²SCAN relaxed in our DFT code, in a cell that a learned potential had quenched. A defect's structure is a minimum from a search about one site. It needn't be the lowest there, nor its charge the stable one. Its O are matched to the perfect film's by the least movement, which also names any vacant site, and a distance from the defect is from the nearest of that site and its H. r²SCAN and LAK are meta-GGAs, and HSE06 is a screened hybrid. A shift is a core electron's binding energy, as XPS sees it, less its element's mean in the perfect cell. An initial-state shift has no hole, and is that of the depth of r²SCAN's 1s level, for the metals too. A shift with the hole comes from the cost in total energy of taking an electron from one atom's O 1s, In 3d, Ga 2p or Zn 2p shell and out of the cell, while the valence electrons relax, without spin, and the atoms and the other core electrons are held. That cost less the 1s level's depth is set against its mean over eight O, or two atoms of that metal, drawn at random from the perfect cell, and the difference is added to the initial-state shift. A defect's cell is aligned with the perfect one on the levels of the half of the atoms that lie furthest from the defect. The atoms described are any hydroxyl's O, the nearest metal to any H on metal and, where electrons are trapped, the nearby metal or pair of metals whose spheres gain most s electrons in r²SCAN. Beside an H, those must also match the metals that hold the electrons in our DFT code. If that leaves no O or no metal, the most changed one is added, which is that within 4 Å whose 1s level the defect moves most, up or down. In, Ga and Zn count as bonded to O within 2.65, 2.35 and 2.5 Å, and to H within 2.45, 2.2 and 2.25, and H to O within 1.3. An initial-state shift can have the wrong sign beside a defect: in our first 450 or so defects, r²SCAN's hole added 0.4 to 1.0 eV at a hydroxyl, and took 0.3 to 1.0 eV from a metal with trapped electrons, 0.2 ± 0.1 from a hydride's metal and 0.1 ± 0.2 from an O beside a vacancy. The few drawn atoms leave the zero of the shifts with a hole unsure by about 0.04 eV, or 8% of a shift of 0.5 eV. In five defects' cells, a cutoff of 600 eV or four k-points moved r²SCAN's shifts by at most 0.01 eV, or 2% of their mean size. Between gases, such shifts were within about 5% of those of PySCF with all electrons, though each metal had only two or three gases. No larger cell was tried, and no second code has repeated a film. Against hydroxyls' measured O 1s shifts in eight crystalline hydroxides and oxyhydroxides, r²SCAN's were 14% (0.16 eV) off on average, mostly too small, which passes our bar of 25%. LAK's and HSE06's were 12% off. In amorphous InGaZnO₄, ZnGa₂O₄ and ZnAl₂O₄, seven separations of O 1s from a metal's line, less the same in that metal's own oxide, were 92% (0.23 eV) off in r²SCAN, which misses that bar, though the sources themselves scatter by 0.1 to 0.3 eV. The shifts of metal–metal bonds in GaSe and InSe had the right sign and were 33% too small, but are too few for a test. No shift at a vacancy or a hydride was checked."], "members": [{"member": "cell 1, site 137, O 97 (InZn3)", "note": "Its form is shallow in r²SCAN, and may ionise in a larger cell.", "r²SCAN": 0.05, "LAK": 0.03, "HSE06": 0.01}, {"r²SCAN": 0.25, "LAK": 0.23, "HSE06": 0.23}, {"member": "cell 1, site 149, O 82 (InZn3)", "note": "Its form is shallow in r²SCAN, and may ionise in a larger cell.", "r²SCAN": 0.15, "LAK": 0.07, "HSE06": 0.07}, {"r²SCAN": 0.51, "HSE06": 0.49}, {"HSE06": 0.36}, {"r²SCAN": 0.87, "LAK": 0.85, "HSE06": 0.91}, {"note": "Its form leaves a lasting rearrangement of the film.", "r²SCAN": -0.08, "LAK": -0.05, "HSE06": -0.1}, {"HSE06": 0.36}, {"member": "cell 3, site 73, O 126 (In2Zn)", "note": "Its form is shallow in r²SCAN, and may ionise in a larger cell.", "r²SCAN": -1.26, "LAK": -1.3, "HSE06": -1.34}, {"member": "cell 3, site 79, O 158 (InZn3)"}, {"member": "cell 3, site 97, O 123 (In4)", "HSE06": 0.37}, {"LAK": -0.36}, {"LAK": 0.44}, {"note": "Its form leaves a lasting rearrangement of the film.", "LAK": -0.36, "HSE06": -0.41}, {"member": "cell 4, site 81, O 146 (In2Zn2)", "r²SCAN": 0.29, "HSE06": 0.3}, {"r²SCAN": 0.73, "LAK": 0.76, "HSE06": 0.73}, {"member": "cell 5, site 156, O 108 (In3)"}, {"member": "cell 5, site 76, O 79 (InZn3)", "r²SCAN": 0.04, "LAK": 0.03, "HSE06": -0.01}, {"member": "cell 6, site 120, O 96 (Zn4)", "r²SCAN": 0.39, "HSE06": 0.36}, {"member": "cell 6, site 130, O 146 (In3Zn)", "note": "Its form leaves a lasting rearrangement of the film.", "r²SCAN": 0.12, "HSE06": 0.1}, {"note": "Its form leaves a lasting rearrangement of the film."}, {"member": "cell 6, site 82, O 83 (InZn2)", "r²SCAN": -0.2, "HSE06": -0.23}, {"r²SCAN": 0.43, "LAK": 0.43}, {"member": "cell 7, site 101, O 152 (InZn3)", "r²SCAN": 0.56, "HSE06": 0.54}, {"member": "cell 7, site 121, O 113 (In2GaZn)", "note": "Its form is shallow in r²SCAN, and may ionise in a larger cell.", "LAK": 0.27, "HSE06": 0.3}, {"r²SCAN": 0.6, "LAK": 0.6}]}, {"quantity": "the Zn 2p shift of a metal with a share of the trapped electrons at charge 0, with the hole, in eV", "methods_and_checks": ["Plane-wave PAW DFT in VASP 6.6.1, with the potentials In_d, Ga_d_GW, Zn, O and H, at 450 eV, in a periodic amorphous cell of about 72 metal atoms, made self-consistent at the one k-point (¼, ¼, ¼). Each run begins with a rough one in PBEsol, which in a charged cell gives a BRMIX warning, as it starts from neutral atoms. Every run is a single point at a structure that r²SCAN relaxed in our DFT code, in a cell that a learned potential had quenched. A defect's structure is a minimum from a search about one site. It needn't be the lowest there, nor its charge the stable one. Its O are matched to the perfect film's by the least movement, which also names any vacant site, and a distance from the defect is from the nearest of that site and its H. r²SCAN and LAK are meta-GGAs, and HSE06 is a screened hybrid. A shift is a core electron's binding energy, as XPS sees it, less its element's mean in the perfect cell. An initial-state shift has no hole, and is that of the depth of r²SCAN's 1s level, for the metals too. A shift with the hole comes from the cost in total energy of taking an electron from one atom's O 1s, In 3d, Ga 2p or Zn 2p shell and out of the cell, while the valence electrons relax, without spin, and the atoms and the other core electrons are held. That cost less the 1s level's depth is set against its mean over eight O, or two atoms of that metal, drawn at random from the perfect cell, and the difference is added to the initial-state shift. A defect's cell is aligned with the perfect one on the levels of the half of the atoms that lie furthest from the defect. The atoms described are any hydroxyl's O, the nearest metal to any H on metal and, where electrons are trapped, the nearby metal or pair of metals whose spheres gain most s electrons in r²SCAN. Beside an H, those must also match the metals that hold the electrons in our DFT code. If that leaves no O or no metal, the most changed one is added, which is that within 4 Å whose 1s level the defect moves most, up or down. In, Ga and Zn count as bonded to O within 2.65, 2.35 and 2.5 Å, and to H within 2.45, 2.2 and 2.25, and H to O within 1.3. An initial-state shift can have the wrong sign beside a defect: in our first 450 or so defects, r²SCAN's hole added 0.4 to 1.0 eV at a hydroxyl, and took 0.3 to 1.0 eV from a metal with trapped electrons, 0.2 ± 0.1 from a hydride's metal and 0.1 ± 0.2 from an O beside a vacancy. The few drawn atoms leave the zero of the shifts with a hole unsure by about 0.04 eV, or 8% of a shift of 0.5 eV. In five defects' cells, a cutoff of 600 eV or four k-points moved r²SCAN's shifts by at most 0.01 eV, or 2% of their mean size. Between gases, such shifts were within about 5% of those of PySCF with all electrons, though each metal had only two or three gases. No larger cell was tried, and no second code has repeated a film. Against hydroxyls' measured O 1s shifts in eight crystalline hydroxides and oxyhydroxides, r²SCAN's were 14% (0.16 eV) off on average, mostly too small, which passes our bar of 25%. LAK's and HSE06's were 12% off. In amorphous InGaZnO₄, ZnGa₂O₄ and ZnAl₂O₄, seven separations of O 1s from a metal's line, less the same in that metal's own oxide, were 92% (0.23 eV) off in r²SCAN, which misses that bar, though the sources themselves scatter by 0.1 to 0.3 eV. The shifts of metal–metal bonds in GaSe and InSe had the right sign and were 33% too small, but are too few for a test. No shift at a vacancy or a hydride was checked."], "members": [{"member": "cell 1, site 137, Zn 70 (3 O)", "note": "Its form is shallow in r²SCAN, and may ionise in a larger cell.", "r²SCAN": -0.2}, {"r²SCAN": -0.2, "LAK": -0.26}, {"member": "cell 4, site 81, Zn 62 (3 O)", "LAK": 0.07, "HSE06": 0.1}, {"member": "cell 5, site 156, Zn 45 (3 O)", "r²SCAN": -0.26}, {"member": "cell 5, site 156, Zn 71 (3 O)", "r²SCAN": 0.25, "LAK": 0.25, "HSE06": 0.23}, {"member": "cell 5, site 76, Zn 51 (3 O)", "LAK": 0.56, "HSE06": 0.54}, {"member": "cell 5, site 76, Zn 54 (3 O)", "r²SCAN": 0.01, "LAK": -0.04, "HSE06": -0.03}, {"member": "cell 6, site 130, Zn 68 (3 O)", "note": "Its form leaves a lasting rearrangement of the film.", "r²SCAN": 0.15, "HSE06": 0.12}, {"LAK": 0.3, "HSE06": 0.27}]}, {"quantity": "the Ga 2p shift of a metal with a share of the trapped electrons at charge 0, with the hole, in eV", "methods_and_checks": ["Plane-wave PAW DFT in VASP 6.6.1, with the potentials In_d, Ga_d_GW, Zn, O and H, at 450 eV, in a periodic amorphous cell of about 72 metal atoms, made self-consistent at the one k-point (¼, ¼, ¼). Each run begins with a rough one in PBEsol, which in a charged cell gives a BRMIX warning, as it starts from neutral atoms. Every run is a single point at a structure that r²SCAN relaxed in our DFT code, in a cell that a learned potential had quenched. A defect's structure is a minimum from a search about one site. It needn't be the lowest there, nor its charge the stable one. Its O are matched to the perfect film's by the least movement, which also names any vacant site, and a distance from the defect is from the nearest of that site and its H. r²SCAN and LAK are meta-GGAs, and HSE06 is a screened hybrid. A shift is a core electron's binding energy, as XPS sees it, less its element's mean in the perfect cell. An initial-state shift has no hole, and is that of the depth of r²SCAN's 1s level, for the metals too. A shift with the hole comes from the cost in total energy of taking an electron from one atom's O 1s, In 3d, Ga 2p or Zn 2p shell and out of the cell, while the valence electrons relax, without spin, and the atoms and the other core electrons are held. That cost less the 1s level's depth is set against its mean over eight O, or two atoms of that metal, drawn at random from the perfect cell, and the difference is added to the initial-state shift. A defect's cell is aligned with the perfect one on the levels of the half of the atoms that lie furthest from the defect. The atoms described are any hydroxyl's O, the nearest metal to any H on metal and, where electrons are trapped, the nearby metal or pair of metals whose spheres gain most s electrons in r²SCAN. Beside an H, those must also match the metals that hold the electrons in our DFT code. If that leaves no O or no metal, the most changed one is added, which is that within 4 Å whose 1s level the defect moves most, up or down. In, Ga and Zn count as bonded to O within 2.65, 2.35 and 2.5 Å, and to H within 2.45, 2.2 and 2.25, and H to O within 1.3. An initial-state shift can have the wrong sign beside a defect: in our first 450 or so defects, r²SCAN's hole added 0.4 to 1.0 eV at a hydroxyl, and took 0.3 to 1.0 eV from a metal with trapped electrons, 0.2 ± 0.1 from a hydride's metal and 0.1 ± 0.2 from an O beside a vacancy. The few drawn atoms leave the zero of the shifts with a hole unsure by about 0.04 eV, or 8% of a shift of 0.5 eV. In five defects' cells, a cutoff of 600 eV or four k-points moved r²SCAN's shifts by at most 0.01 eV, or 2% of their mean size. Between gases, such shifts were within about 5% of those of PySCF with all electrons, though each metal had only two or three gases. No larger cell was tried, and no second code has repeated a film. Against hydroxyls' measured O 1s shifts in eight crystalline hydroxides and oxyhydroxides, r²SCAN's were 14% (0.16 eV) off on average, mostly too small, which passes our bar of 25%. LAK's and HSE06's were 12% off. In amorphous InGaZnO₄, ZnGa₂O₄ and ZnAl₂O₄, seven separations of O 1s from a metal's line, less the same in that metal's own oxide, were 92% (0.23 eV) off in r²SCAN, which misses that bar, though the sources themselves scatter by 0.1 to 0.3 eV. The shifts of metal–metal bonds in GaSe and InSe had the right sign and were 33% too small, but are too few for a test. No shift at a vacancy or a hydride was checked."], "members": [{"HSE06": -0.36}, {"r²SCAN": -0.55, "HSE06": -0.59}, {"member": "cell 3, site 73, Ga 33 (3 O)", "note": "Its form is shallow in r²SCAN, and may ionise in a larger cell.", "r²SCAN": -0.9, "LAK": -0.97, "HSE06": -1.03}, {"r²SCAN": -0.49, "LAK": -0.55, "HSE06": -0.52}, {"LAK": -0.44, "HSE06": -0.41}, {"member": "cell 4, site 151, Ga 30 (3 O)", "note": "Its form leaves a lasting rearrangement of the film.", "r²SCAN": -0.43, "LAK": -0.5, "HSE06": -0.44}, {"r²SCAN": 0.01, "LAK": 0.02, "HSE06": 0.03}]}, {"quantity": "the In 3d shift of the most changed metal within 4 Å at charge +2, with the hole, in eV", "methods_and_checks": ["Plane-wave PAW DFT in VASP 6.6.1, with the potentials In_d, Ga_d_GW, Zn, O and H, at 450 eV, in a periodic amorphous cell of about 72 metal atoms, made self-consistent at the one k-point (¼, ¼, ¼). Each run begins with a rough one in PBEsol, which in a charged cell gives a BRMIX warning, as it starts from neutral atoms. Every run is a single point at a structure that r²SCAN relaxed in our DFT code, in a cell that a learned potential had quenched. A defect's structure is a minimum from a search about one site. It needn't be the lowest there, nor its charge the stable one. Its O are matched to the perfect film's by the least movement, which also names any vacant site, and a distance from the defect is from the nearest of that site and its H. r²SCAN and LAK are meta-GGAs, and HSE06 is a screened hybrid. A shift is a core electron's binding energy, as XPS sees it, less its element's mean in the perfect cell. An initial-state shift has no hole, and is that of the depth of r²SCAN's 1s level, for the metals too. A shift with the hole comes from the cost in total energy of taking an electron from one atom's O 1s, In 3d, Ga 2p or Zn 2p shell and out of the cell, while the valence electrons relax, without spin, and the atoms and the other core electrons are held. That cost less the 1s level's depth is set against its mean over eight O, or two atoms of that metal, drawn at random from the perfect cell, and the difference is added to the initial-state shift. A defect's cell is aligned with the perfect one on the levels of the half of the atoms that lie furthest from the defect. The atoms described are any hydroxyl's O, the nearest metal to any H on metal and, where electrons are trapped, the nearby metal or pair of metals whose spheres gain most s electrons in r²SCAN. Beside an H, those must also match the metals that hold the electrons in our DFT code. If that leaves no O or no metal, the most changed one is added, which is that within 4 Å whose 1s level the defect moves most, up or down. In, Ga and Zn count as bonded to O within 2.65, 2.35 and 2.5 Å, and to H within 2.45, 2.2 and 2.25, and H to O within 1.3. An initial-state shift can have the wrong sign beside a defect: in our first 450 or so defects, r²SCAN's hole added 0.4 to 1.0 eV at a hydroxyl, and took 0.3 to 1.0 eV from a metal with trapped electrons, 0.2 ± 0.1 from a hydride's metal and 0.1 ± 0.2 from an O beside a vacancy. The few drawn atoms leave the zero of the shifts with a hole unsure by about 0.04 eV, or 8% of a shift of 0.5 eV. In five defects' cells, a cutoff of 600 eV or four k-points moved r²SCAN's shifts by at most 0.01 eV, or 2% of their mean size. Between gases, such shifts were within about 5% of those of PySCF with all electrons, though each metal had only two or three gases. No larger cell was tried, and no second code has repeated a film. Against hydroxyls' measured O 1s shifts in eight crystalline hydroxides and oxyhydroxides, r²SCAN's were 14% (0.16 eV) off on average, mostly too small, which passes our bar of 25%. LAK's and HSE06's were 12% off. In amorphous InGaZnO₄, ZnGa₂O₄ and ZnAl₂O₄, seven separations of O 1s from a metal's line, less the same in that metal's own oxide, were 92% (0.23 eV) off in r²SCAN, which misses that bar, though the sources themselves scatter by 0.1 to 0.3 eV. The shifts of metal–metal bonds in GaSe and InSe had the right sign and were 33% too small, but are too few for a test. No shift at a vacancy or a hydride was checked."], "members": [{"note": "Its form leaves a lasting rearrangement of the film.", "r²SCAN": 0.17, "HSE06": 0.16}, {"member": "cell 1, site 149, In 26 (4 O)", "r²SCAN": 0.5, "LAK": 0.49, "HSE06": 0.58}, {"note": "Its form relaxes to another structure in HSE06.", "r²SCAN": 0.52, "LAK": 0.52, "HSE06": 0.58}, {"note": "Its form leaves a lasting rearrangement of the film."}, {"member": "cell 3, site 79, In 14 (4 O)", "note": "Its form leaves a lasting rearrangement of the film.", "r²SCAN": 0.02, "LAK": -0.01, "HSE06": 0.07}, {"r²SCAN": 0.09, "LAK": 0.1}, {"HSE06": 0.58}, {"member": "cell 4, site 151, In 29 (4 O)", "note": "Its form leaves a lasting rearrangement of the film.", "r²SCAN": 0.52, "LAK": 0.51, "HSE06": 0.7}, {"member": "cell 5, site 123, In 12 (4 O)", "LAK": 0.05, "HSE06": 0.17}, {"LAK": 0.66, "HSE06": 0.76}, {"note": "Its form lies over another that a wider search found at its site."}, {"r²SCAN": 0.09, "LAK": 0.1}, {"member": "cell 7, site 101, In 27 (5 O)", "note": "Its form leaves a lasting rearrangement of the film.", "r²SCAN": 0.23, "LAK": 0.2, "HSE06": 0.26}, {"member": "cell 7, site 121, In 9 (4 O)", "r²SCAN": 0.65, "HSE06": 0.78}]}]}